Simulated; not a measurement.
{"formula": "Na3CeI6", "space_group": "C2", "property": "electric field gradients and quadrupole couplings", "method": {"name": "r²SCAN+U (U = 1 eV on Ce)", "program": "dft", "known_error": "In our tests on 74 crystals, none a known magnet or with a U, 83 quadrupole couplings lay typically 10% from the measured ones, but small ones can be far off, and in four salts with nearly degenerate d orbitals Fe's Mössbauer splittings were mostly 1.6 to 3 times too large."}, "notes": ["The gradients are for atoms at rest. Vzz is the tensor's principal value of largest size. A coupling is the size of eQVzz/h, for the isotope's tabulated quadrupole moment Q (Stone, IAEA, INDC(NDS)-0833, 2021). A site's number counts its element's sites in the structure's order.", "Spin–orbit coupling is left out, which can move the gradients at and beside Ce and I. In our tests it moved some heavy elements' by next to nothing, and Bi's in Bi₂Se₃ by over half.", "The gradients are those of the magnetic state, whose order, uneven filling of the orbitals or slight distortion can give a site a gradient or an asymmetry that the structure's symmetry forbids. Where it makes a site's atoms differ, the largest is given. An NQR line leaves out the hyperfine field of that order, which would split it.", "The remaining notes are on the crystal's structure and ground state.", "In our tests on UO₂, CeO₂ and CeF₃, the gap in r²SCAN+U was about 1 to 3 eV too narrow (against the measured gaps in Chen and Kaltsoyannis, J. Phys. Chem. C 126, 11426, 2022; Lukens et al., Chemical Science, 2023; and Itoh et al., Journal of Luminescence, 2009).", "r²SCAN+U can choose the wrong magnetic order, or give one to a crystal that really has none."], "caution": "The crystal's structure or ground state is in some doubt; see the notes after the results.", "structure": {"cell": {"a": 7.965, "b": 13.713, "c": 7.917, "beta": 109.85}, "sites": [["Na", "2a", 0, 0, 0], ["Na", "2a", 0, 0.3342, 0], ["Na", "2b", 0, 0.8351, 0.5], ["Ce", "2a", 0, 0.6652, 0], ["I", "4c", 0.2402, 0.8294, 0.2463], ["I", "4c", 0.2445, 0.6695, 0.7585], ["I", "4c", 0.2474, 0.5017, 0.2415]], "relaxed_in": "r²SCAN+U (U = 1 eV on Ce)", "starting_structure": "a guess, made by putting other elements into another crystal's structure, and relaxing or resizing it with learned potentials"}, "values": {"sites": {"Na1": {"Vzz_1e21_V_per_m2": -0.117, "asymmetry": 0.49, "isotope": "23Na", "quadrupole_coupling_size_MHz": 0.294, "highest_NQR_line_MHz": 0.153}, "Na2": {"Vzz_1e21_V_per_m2": 0.31, "asymmetry": 0.07, "isotope": "23Na", "quadrupole_coupling_size_MHz": 0.781, "highest_NQR_line_MHz": 0.391}, "Na3": {"Vzz_1e21_V_per_m2": -0.167, "asymmetry": 0.0, "isotope": "23Na", "quadrupole_coupling_size_MHz": 0.42, "highest_NQR_line_MHz": 0.21}, "Ce": {"Vzz_1e21_V_per_m2": null}, "I1": {"Vzz_1e21_V_per_m2": -7.26, "asymmetry": 0.45, "Vzz_axis": "towards a neighbouring Na", "isotope": "127I", "quadrupole_coupling_size_MHz": 121, "highest_NQR_line_MHz": 34.9}, "I2": {"Vzz_1e21_V_per_m2": -6.42, "asymmetry": 0.42, "Vzz_axis": "towards a neighbouring Na", "isotope": "127I", "quadrupole_coupling_size_MHz": 107, "highest_NQR_line_MHz": 31.0}, "I3": {"Vzz_1e21_V_per_m2": 12.2, "asymmetry": 0.11, "Vzz_axis": "along its bonds to Ce and Na", "isotope": "127I", "quadrupole_coupling_size_MHz": 203, "highest_NQR_line_MHz": 60.7}}}, "ground_state": {"method": "r²SCAN+U", "program": "dft", "energy_above_hull_meV_per_atom": 5, "magnetic_order": "ferromagnetic", "kind_of_order_is_decided_in_this_method": false}, "notes_on_the_results": {"notes": ["In 10²¹ V/m², Vzz comes out as −1.06 (asymmetry 0.56) at Ce. That isn't given as a value, since the f shell may be partly filled, and this calculation can't be relied on for which of its orbitals are filled.", "By Löwdin's projections, I1's p orbital along the axis of Vzz holds 1.88 electrons, and the two across it 1.82 each on average; I2's p orbital along the axis of Vzz holds 1.88 electrons, and the two across it 1.82 each on average; I3's p orbital along the axis of Vzz holds 1.77 electrons, and the two across it 1.88 each on average. These counts move charge from anions to cations, so they compare only between sites with like neighbours, and to about 0.03 electron. In our tests an imbalance of under 0.2 electron followed the gradient poorly.", "The remaining notes are on the crystal's structure and ground state.", "The magnetic order is undecided, since the lowest states are too close to rank with confidence. The spins lie 7.9 Å or more apart and hardly couple, so they would be paramagnetic at all but the lowest temperatures.", "The electrons with a U may settle in several states, and this is the lowest that a search found in this cell."]}, "run_times": {"this_property": ["r²SCAN+U single point with electric field gradients (10 atoms, 96 k-points, spin-polarised): 57 s on 16 vCPUs (Intel Xeon).", "r²SCAN+U single point (10 atoms, 96 k-points, spin-polarised): 42 s on 16 vCPUs (AMD EPYC).", "Together these used 26 vCPU-minutes."]}}